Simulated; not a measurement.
{"formula": "Ni2CuGa2", "space_group": "P4/mbm", "property": "orbital make-up of the electronic states", "method": {"name": "r²SCAN, with Löwdin's projections of the states", "program": "our DFT code", "known_error": "In our tests on 61 crystals, our DFT code and VASP agreed within 0.05 eV on a centre and 1 point on a share nine times in ten, but another choice of orbitals often changes a share by 10 to 60% of itself, and typically moves a centre by 0.1 eV, or by 0.3 for an early metal's d and 0.7 for a metal's p."}, "notes": ["Our DFT code projects the states on free atoms' orbitals, made orthogonal by Löwdin's method, and our own script averages over energy, so counts and shares are approximate.", "A shell's centre is the mean energy of the middle 80% of its filled states, over all its element's atoms, and its marks are the means around their 10% and 90% points. Its count includes its share of the bonds, so a formally empty shell has one too.", "Energies are from the Fermi level, and states are counted down to −12 eV, or −17 for Ga 4s and Ga 4p. A shell may have gaps between its marks, so its centre is a mean and needn't be a level. Weight in a distant band can pull a mark far out, and the centre too.", "Densities of states are of both spins, and are converged to about 5%, except beside narrow peaks and in dips. Those at the Fermi level are averaged over about 0.1 eV, so beside a steep edge they take in its tail.", "The rest of the states lies in shells that aren't named, such as most elements' outer s, or in no orbital, as between the atoms. Most metals' empty p shells aren't projected on, so their neighbours' counts and shares take in part of that weight."], "structure": {"cell": {"a": 6.753, "c": 2.724}, "sites": [["Ni", "4g", 0.1473, 0.6473, 0], ["Cu", "2b", 0, 0, 0.5], ["Ga", "4h", 0.3501, 0.8501, 0.5]], "relaxed_in": "r²SCAN", "starting_structure": "a calculated one from the Alexandria database"}, "values": {"filled_shells": {"Ni 3d": {"electrons_per_atom": 8.9, "centre_eV": -2.06, "lower_mark_eV": -3.7, "upper_mark_eV": -1.0}, "Cu 3d": {"electrons_per_atom": 9.8, "centre_eV": -2.92, "lower_mark_eV": -3.8, "upper_mark_eV": -1.8}, "Ga 4s": {"electrons_per_atom": 1.2, "centre_eV": -7.54, "lower_mark_eV": -10.5, "upper_mark_eV": -3.5}, "Ga 4p": {"electrons_per_atom": 2.5, "centre_eV": -4.19, "lower_mark_eV": -8.5, "upper_mark_eV": -1.0}}, "states_at_the_fermi_level_per_eV_per_atom": 0.42, "mean_states_per_eV_per_atom_in_ranges_from_the_fermi_level": {"−1.5 to 0 eV": 0.82, "−0.3 to 0 eV": 0.47, "0 to 0.3 eV": 0.32, "0 to 1.5 eV": 0.22}, "shares_at_the_fermi_level_percent": {"Ni 3d": 56, "Ga 4p": 27, "Cu 3d": 4, "Ga 4s": 3, "the rest": 10}, "states_at_the_fermi_level_per_eV_per_atom_of_its_element": {"Ni 3d": 0.59, "Cu 3d": 0.076, "Ga 4s": 0.035, "Ga 4p": 0.28}}, "ground_state": {"method": "r²SCAN", "program": "our DFT code", "energy_above_hull_meV_per_atom": 100, "magnetic_order": "none"}, "notes_on_the_results": {"notes": ["Within 1.5 eV of the Fermi level the density of states, per eV and atom and averaged over about 0.1 eV, is highest (2.86) at the lower end of that range. Within 1.5 eV of the Fermi level it is lowest (0.18) at +0.65 eV."]}, "run_times": {"this_property": ["Our DFT code, r²SCAN single point with density of states (10 atoms, 468 k-points, 2,400-point k-mesh for the density of states): 24 s on 16 vCPUs (Intel Xeon)."]}}